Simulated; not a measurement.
{"formula": "PbCrO4", "space_group": "Pnma", "property": "refractive index and optical absorption", "method": {"name": "r²SCAN by independent particles, moved to HSE06's gap, without excitons, local fields, phonons or spin–orbit coupling", "program": "dft", "known_error": "In our tests on 54 crystals with direct gaps over 1.2 eV, it missed the refractive index measured below the gap by 3% on average, while Abbe numbers were about a quarter too high, and absorption near the edge was often only half the measured."}, "notes": ["If p, d or f levels of Pb form a band edge, spin–orbit coupling mixes them, which can brighten a weak or forbidden transition, though not one that parity forbids, and can shrink the spread between polarisations.", "The chromate ion also absorbs light below this gap, by an excitation within the ion, so the gap is no edge of absorption. The onsets and the Abbe number are then too high, and the index too low.", "The onsets share the error of HSE06's gap. We have no test on chromates, and in our tests on 35 oxides of other early transition metals with wide gaps, HSE06 lay 1.0 eV above the measured edge of absorption on average.", "The remaining notes are on the crystal's structure and ground state.", "A real form can lie above another if it is made at high pressure or temperature. DFT can also misrank two forms, as r²SCAN puts rutile above anatase, and hcp Co above bcc.", "The gap in r²SCAN is typically 20 to 30% too narrow, by our tests."], "caution": "Some of these results are doubtful; see the notes after them.", "values": {"refractive_index_at_long_wavelengths": 2.3, "electronic_permittivity": 5.3, "refractive_index_at_589_nm": 2.44, "refractive_index_at_589_nm_by_polarisation": {"along a": 2.46, "along b": 2.5, "along c": 2.35}, "birefringence_at_long_wavelengths": 0.099, "birefringence_at_589_nm": 0.148, "abbe_number": 11, "onset_of_direct_absorption_at_1_per_μm_eV": 3.09, "onset_above_band_gap_eV": 0.17, "onset_of_direct_absorption_at_10_per_μm_eV": 3.37, "direct_absorption_at_589_nm_per_μm": 0, "efficiency_of_an_ideal_solar_cell_0.5_μm_thick_by_direct_absorption_percent": 3.9}, "measured": ["Measured on PbCrO4 (crocoite, P21/c): refractive index 2.42 (mean over the principal directions).", "Measured on PbCrO4 (crocoite, P21/c): refractive index 2.36 (at 589 nm, single value).", "Measured on PbCrO4 (crocoite, P21/c): refractive index 2.36 (at 589 nm).", "Measured on PbCrO4 (crocoite, P21/c): refractive index 2.36 (at 589 nm, anisotropic crystal).", "Measured on PbCrO4 (crocoite, P21/c): refractive index 2.31.", "Measured on PbCrO4 (crocoite, P21/c): size of the birefringence 0.35 (single crystal, at 589 nm).", "Measured on PbCrO4 (P21/c): size of the birefringence 0.37 (chrome yellow pigment)."], "structure": {"cell": {"a": 8.337, "b": 5.706, "c": 7.412}, "sites": [["Pb", "4c", 0.2049, 0.25, 0.1951], ["Cr", "4c", 0.056, 0.25, 0.6766], ["O", "4c", 0.2003, 0.25, 0.5272], ["O", "4c", 0.3815, 0.25, 0.9207], ["O", "8d", 0.0721, 0.0089, 0.7997]], "relaxed_in": "r²SCAN", "starting_structure": "a calculated one from the Materials Project"}, "ground_state": {"method": "r²SCAN", "program": "dft", "energy_above_hull_meV_per_atom": 21, "magnetic_order": "none"}, "notes_on_the_results": {"notes": ["Every transition is moved up by 0.87 eV, which makes the least direct gap 2.94 eV, as in HSE06. That is also its band gap, to within 0.02 eV.", "The transition across r²SCAN's least direct gap, at Γ, is forbidden or nearly so: its Kane energy 2|p|²/m is under 0.01 eV. The first transition at that point whose mean Kane energy is 1 eV or more lies 0.18 eV higher.", "Some polarisation reaches 1 per μm at 3.01 eV, and at 3.34 eV all of them do, a spread of 0.34 eV. By axis, it is first reached at 3.17 eV along a, 3.01 eV along b and 3.34 eV along c.", "Up to 10 eV, the mean ε₂, smoothed by 0.1 eV, has peaks of 5.3 at 4.5 eV, 6.5 at 6.7 eV and 7.8 at 7.6 eV.", "Sunlight (AM1.5G) offers 2.3 mA/cm² above the band gap of 2.92 eV, of which a film 500 nm thick on a mirror, with no reflection at its front, absorbs 1.6. With only the radiative loss of a perfect absorber with that gap, a film's efficiency would be 3.9%.", "Spin–orbit coupling, which is left out, narrows the least direct gap by 0.10 eV, and may move the onsets by as much.", "The remaining notes are on the crystal's structure and ground state.", "The crystal lies 21 meV per atom above another structure of this formula, a measured one (COD 9015975) in space group P2_1/c."]}, "run_times": {"this_property": ["HSE06 single point with band energies (24 atoms, 36 k-points, bands at 5 k-points): 31 s on 16 vCPUs (Intel Xeon).", "r²SCAN single point with independent-particle optics (24 atoms, 48 k-points, 24-point k-mesh for the optics, 199 bands, k·p interpolation between the k-points): 2.1 min on 4 vCPUs (AMD EPYC).", "r²SCAN single point with independent-particle optics (24 atoms, 48 k-points, 1 k-point for the optics, 55 empty bands): 36 s on 4 vCPUs (AMD EPYC).", "Together these used 19 vCPU-minutes."]}}